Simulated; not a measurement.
{"formula": "CaMg9Zn3", "space_group": "C2/m", "property": "Bader charges", "method": {"name": "r²SCAN, with Bader's analysis of the density", "program": "our DFT code", "known_error": "In our tests on over 100 crystals, our DFT code's and VASP's mean charges of an element differed by 0.01 e in the median, and by about 0.3 e at most, in perchlorates, where our DFT code's match a calculation with all the electrons."}, "notes": ["Sites are numbered by element in the order of the structure's list, and are given only where an element's atoms differ by 0.05 e or more.", "A Bader charge is not an oxidation state: in a salt it's usually smaller, and in an alloy it also counts how the atoms share the space.", "Our own script averages the atoms' charges, and gives any maximum of the density on a bond between two like atoms of a non-metal or metalloid to those atoms.", "Electrons between the atoms, as in an electride, count as an atom's unless the density has a maximum there."], "structure": {"cell": {"a": 5.57, "b": 14.1, "c": 7.484, "beta": 110.39}, "sites": [["Ca", "2a", 0, 0, 0], ["Mg", "2c", 0, 0, 0.5], ["Mg", "8j", 0.0967, 0.3904, 0.2115], ["Mg", "8j", 0.167, 0.1783, 0.3414], ["Zn", "2d", 0, 0.5, 0.5], ["Zn", "4e", 0.25, 0.25, 0]], "relaxed_in": "r²SCAN", "starting_structure": "a calculated one from the Alexandria database"}, "values": {"mean_charges_e": {"Ca": 1.29, "Mg": 0.99, "Zn": -3.26}, "charges_of_unlike_sites_e": {"Mg1": 0.83, "Mg2": 0.99, "Mg3": 1.02, "Zn1": -4.68, "Zn2": -2.56}, "mean_basin_volumes_Å3": {"Ca": 16.8, "Mg": 12.5, "Zn": 47.5}, "electrons_outside_the_atoms_per_formula_unit": 0.39}, "ground_state": {"method": "r²SCAN", "program": "our DFT code", "energy_above_hull_meV_per_atom": 8, "magnetic_order": "none"}, "notes_on_the_results": {"notes": ["The density has maxima away from the nuclei, whose 0.39 electrons per formula unit belong to no atom."]}, "run_times": {"this_property": ["Our DFT code, r²SCAN single point with Bader charges (13 atoms, 375 k-points): 35 s on 16 vCPUs (AMD EPYC)."]}}